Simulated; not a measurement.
{"formula": "Pd8Pt", "space_group": "I4/mmm", "property": "magnetic ground state among collinear orders", "method": {"name": "r²SCAN", "program": "dft", "known_error": "On metals with no moment on V to Ni or in an f shell in our tests, it told rightly whether a magnet has a net moment or is an antiferromagnet in 4 of 7, gave moments to 7 of 18 that have no magnetic order, and made weak magnets' moments several times too large. Its competing phases and elements may have used any of our builds. Put on one zero, their energies agreed within 0.13 meV per atom in nine of ten, but about one magnetic run in fifty ended in another state."}, "notes": ["The moments are spins alone, and a site's is that within a sphere whose radius is about 0.4 of its atom's shortest bond.", "A label such as Pd1 counts that element's sites, in the structure's order.", "The values with spin–orbit coupling rest on a further run, with no atom moved and the spins started along c. All the others leave it out.", "The magnetic orders were compared without spin–orbit coupling, which is strong on Pt, and can change which is lowest."], "caution": "Some of these results are doubtful; see the notes after them.", "structure": {"cell": {"a": 8.311, "c": 3.907}, "sites": [["Pd", "8h", 0.3337, 0.3337, 0], ["Pd", "8i", 0.3334, 0, 0], ["Pt", "2a", 0, 0, 0]], "relaxed_in": "r²SCAN", "starting_structure": "a calculated one from the Alexandria database"}, "values": {"magnetic_order": "ferromagnetic", "kind_of_order_is_decided_in_this_method": true, "net_moment_μB_per_formula_unit": 3.39, "magnetisation_T": 0.29, "site_moments_μB": {"Pd1": 0.37, "Pd2": 0.41, "Pt": 0.44}, "spin_polarisation_at_fermi_level_percent": -54, "with_spin_orbit": {"sizes_of_spin_moments_μB": {"Pd": 0.37, "Pt": 0.41}, "net_spin_moment_μB_per_formula_unit": 3.18}, "without_it_on_the_same_k_points": {"sizes_of_spin_moments_μB": {"Pd": 0.42, "Pt": 0.48}, "net_spin_moment_μB_per_formula_unit": 3.6}, "list_of_orders": [{"order": "parallel spins", "energy_meV_per_magnetic_atom": 0}, {"order": "no moments", "energy_meV_per_magnetic_atom": 10.2}]}, "ground_state": {"method": "r²SCAN", "program": "dft", "energy_above_hull_meV_per_atom": 4}, "notes_on_the_results": {"notes": ["By their coarse meshes of k-points, the list's energies can be several meV off.", "The polarisation is averaged over about 0.1 eV, and is negative since it favours the minority spin.", "DFT often gives a metal weak moments that the real one lacks, so this one's may not be real.", "This is the lowest state found from 11 collinear starts. The list's distances and energies, per Pd or Pt atom, are from rougher runs with fewer k-points, on the structure relaxed from parallel spins. With the two compared states relaxed and with the full k-points, the best other state lies 7.6 meV per Pd or Pt atom higher."]}}